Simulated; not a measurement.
{"formula": "GaCrF6", "space_group": "R-3", "property": "relaxed structure and formation energy", "method": {"name": "r²SCAN+U (U = 1 eV on Cr)", "program": "dft", "known_error": "On oxides and halides with a U in our tests, it missed measured formation enthalpies by 0.03 eV per atom and volumes by 1% on average. Its competing phases and elements may have used any of our builds. Put on one zero, their energies agreed within 0.13 meV per atom in nine of ten, but about one magnetic run in fifty ended in another state."}, "notes": ["A learned potential took the relaxation's first steps, and DFT finished it. No distortion of lower symmetry was looked for, except any that an order of spins or orbitals brings, so the crystal may be unstable against one.", "The hull is built from a list of measured and predicted phases of these elements, in the same method. Most of those were relaxed by a learned potential and then loosely by DFT, which in a few left the potential's cell as it was.", "The energies of the metals with a U, and of O₂, F₂ and Cl₂, each have a shift that is fitted to measured formation enthalpies.", "In our tests on fluorides of Cr and Co, the method favoured the metal's higher valence by about 0.2 eV per metal atom, which bears on the energy above the hull.", "The formation energy is relative to α-Ga, Cr's fitted energy and F₂'s fitted energy.", "Our list of phases has no other structure of this formula, so none was compared.", "In our tests on five chlorides and bromides, the gap in r²SCAN with a U was up to 1.5 eV too narrow. We have tested no fluoride, whose gap may be several eV too narrow.", "r²SCAN+U can choose the wrong magnetic order, or give one to a crystal that really has none."], "values": {"formation_energy_eV_per_atom": -2.981, "energy_above_hull_meV_per_atom": 1, "band_gap_eV": 3.6, "gap_is_direct": true, "least_direct_gap_eV": 3.6, "density_g_per_cm3": 4.21, "volume_Å3_per_atom": 11.61, "magnetic_order": "ferromagnetic", "kind_of_order_is_decided_in_this_method": true, "net_moment_μB_per_formula_unit": 3.0, "dimensions_of_bonding": 3, "is_polar": false, "nearest_neighbours_Å": {"Ga–F": 1.89, "Cr–F": 1.91}, "neighbours": {"Ga": "6 F at 1.89 Å [GaF₆ octahedron]", "Cr": "6 F at 1.91 Å [CrF₆ octahedron]", "F": "1 Ga at 1.89 Å and 1 Cr at 1.91 Å (Ga–F–Cr 143°)"}, "shortest_distances_of_other_pairs_Å": {"Ga–Cr": 3.6}, "lowest_mixture_of_other_formulas": [{"formula": "CrF3", "space_group": "R-3c", "share_of_atoms": 0.5, "formation_energy_eV_per_atom": -3.044, "structure_is_from": "the Materials Project"}, {"formula": "GaF3", "space_group": "R-3c", "share_of_atoms": 0.5, "formation_energy_eV_per_atom": -2.918, "structure_is_from": "the Materials Project"}], "energy_above_that_mixture_meV_per_atom": 1}, "structure": {"cell": {"a": 4.938, "c": 13.195}, "sites": [["Ga", "3a", 0, 0, 0], ["Cr", "3b", 0, 0, 0.5], ["F", "18f", 0.0023, 0.3776, 0.7494]], "relaxed_in": "r²SCAN+U (U = 1 eV on Cr)", "before_relaxation": {"source": "a calculated one, made by putting other elements into a structure from the Materials Project or the Crystallography Open Database and relaxing it with the learned potential PET-OMat", "space_group": "R-3", "cell": {"a": 5.134, "c": 13.358}, "sites": [["Ga", "3a", 0, 0, 0], ["Cr", "3b", 0, 0, 0.5], ["F", "18f", 0.0025, 0.3921, 0.7492]]}}, "notes_on_the_results": {"notes": ["The lowest orders that were compared lie within 1 meV per magnetic atom of each other, so in this method the crystal would order only below about 10 K, if at all, unless other pairs of spins couple more strongly.", "Through its 6 F, Ga shares corners with 6 Cr. Through its 6 F, Cr shares corners with 6 Ga.", "The relaxed crystal is itself among the listed phases, one from Alexandria.", "Occupations of the d shells' natural orbitals, out of 1 for each spin, with U = 1 eV on Cr: Cr, majority 0.97 × 3, 0.23 × 2 and minority 0.19 × 2, 0.08 × 3.", "The band gap is direct, at the zone-boundary point k = (0, 0.5, 1). Both edges of the gap belong to the majority spin. Here k is in the reciprocal axes of the conventional cell."]}, "run_times": {"relaxation_and_ground_state": ["r²SCAN+U single point, 7 runs: from 4 s (8 atoms, 98 k-points, spin-polarised) to 15 s (8 atoms, 432 k-points, spin-polarised) on 4 vCPUs, summing to 51 s.", "r²SCAN+U single point, 2 runs (16 atoms, 64 k-points, spin-polarised, light settings): 6 to 7 s each on 16 vCPUs (AMD EPYC).", "r²SCAN+U single point (16 atoms, 256 k-points, spin-polarised): 3 s on one H100 GPU.", "r²SCAN+U relaxation (8 atoms, 98 k-points, spin-polarised, 7 steps): 10 s on 4 vCPUs (Intel Xeon).", "r²SCAN+U single point with band energies (8 atoms, 8×8×8 k-mesh, bands at 146 k-points, spin-polarised): 7 s on 16 vCPUs (AMD EPYC).", "r²SCAN+U single point with band energies, 2 runs (8 atoms, 8×8×8 k-mesh, spin-polarised): 10 s (bands at 45 k-points) and 11 s (bands at 24 k-points) on 4 vCPUs.", "Together these used 11 vCPU-minutes and 3 s of an H100."]}}